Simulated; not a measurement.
{"formula": "Cs3LaAc2O6", "space_group": "C2/m", "property": "spin–orbit splittings at the band edges", "method": {"name": "r²SCAN with spin–orbit coupling", "program": "dft", "known_error": "In our tests on 11 semiconductors with no atom heavier than tellurium, r²SCAN's split-off energies were typically 5% under the measured ones (in Carrier and Wei, arXiv:cond-mat/0403409), while its gaps are usually too narrow, and its spin splittings have had only one test against measurement (Sakano et al., arXiv:1205.3005)."}, "notes": ["The bands, and so the gap, were made self-consistent with spin–orbit coupling, with no atom moved.", "The crystal has an inversion, which with time reversal keeps every level twofold, so no band's spins are split.", "Coordinates of k are in the reciprocal axes of the conventional cell.", "The remaining notes are on the crystal's structure and ground state.", "The gap in r²SCAN is typically 20 to 30% too narrow, by our tests.", "With spin–orbit coupling a gap in r²SCAN is usually too narrow, so it needn't be nearer the real one than the gap without."], "values": {"r²SCAN_gap_without_the_coupling_eV": 2.89, "r²SCAN_gap_with_the_coupling_eV": 2.72, "valence_top_at": "zone-boundary point k = (0, 1, 0)", "conduction_bottom_at": "zone-boundary point k = (0, 1, 0)", "valence_spin_splitting_meV": 0, "valence_spin_splitting_coefficient_α_eV_Å": 0, "conduction_spin_splitting_meV": 0, "conduction_spin_splitting_coefficient_α_eV_Å": 0}, "structure": {"cell": {"a": 6.681, "b": 11.571, "c": 7.281, "beta": 107.8}, "sites": [["Cs", "2a", 0, 0, 0], ["Cs", "4g", 0, 0.3347, 0], ["La", "2d", 0, 0.5, 0.5], ["Ac", "4h", 0, 0.1667, 0.5], ["O", "4i", 0.2324, 0, 0.6739], ["O", "8j", 0.2206, 0.3372, 0.6736]], "relaxed_in": "r²SCAN", "starting_structure": "a calculated one from the Alexandria database"}, "ground_state": {"method": "r²SCAN", "program": "dft", "energy_above_hull_meV_per_atom": 6, "magnetic_order": "none"}, "notes_on_the_results": {"notes": ["Without the coupling, neither edge is a threefold level that lies clear of the other bands, so no split-off energy is given."]}, "run_times": {"this_property": ["r²SCAN+SOC single point with band energies (12 atoms, 32 k-points, with a search for the band edges over many further k-points): 2.8 min on 16 vCPUs (AMD EPYC)."]}}